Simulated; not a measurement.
{"formula": "RbS2AtO8", "space_group": "C2/m", "property": "spin–orbit splittings at the band edges", "method": {"name": "r²SCAN with spin–orbit coupling", "program": "dft", "known_error": "In our tests on 11 semiconductors with no atom heavier than tellurium, r²SCAN's split-off energies were typically 5% under the measured ones (in Carrier and Wei, arXiv:cond-mat/0403409), while its gaps are usually too narrow, and its spin splittings have had only one test against measurement (Sakano et al., arXiv:1205.3005)."}, "notes": ["The bands, and so the gap, were made self-consistent with spin–orbit coupling, with no atom moved.", "The crystal has an inversion, which with time reversal keeps every level twofold, so no band's spins are split.", "Coordinates of k are in the reciprocal axes of the conventional cell.", "The remaining notes are on the crystal's structure and ground state.", "Nearly all the compounds of At from which the hull is built are copies of like elements' compounds, so a missing competing phase is likelier than usual.", "Spin–orbit coupling, left out unless a result names it, is strong in At. In our r²SCAN tests it raised four astatides' formation energies by 0.2 eV per At atom, lowered KAtF₄'s by as much, and narrowed the astatides' gaps by up to 0.9 eV.", "The gap in r²SCAN is typically 20 to 30% too narrow, by our tests."], "values": {"r²SCAN_gap_without_the_coupling_eV": 3.05, "r²SCAN_gap_with_the_coupling_eV": 3.02, "valence_top_at": "near k = (0, 0.58, 0)", "conduction_bottom_at": "zone-boundary point k = (0, 0, 0.5)", "valence_spin_splitting_meV": 0, "valence_spin_splitting_coefficient_α_eV_Å": 0, "conduction_spin_splitting_meV": 0, "conduction_spin_splitting_coefficient_α_eV_Å": 0}, "structure": {"cell": {"a": 10.663, "b": 5.294, "c": 8.828, "beta": 120.48}, "sites": [["Rb", "2a", 0, 0, 0], ["S", "4i", 0.4078, 0, 0.2316], ["At", "2c", 0, 0, 0.5], ["O", "4i", 0.2974, 0, 0.2801], ["O", "4i", 0.3612, 0, 0.0471], ["O", "8j", 0.0102, 0.2728, 0.3162]], "relaxed_in": "r²SCAN", "starting_structure": "a guess, made by putting other elements into another crystal's structure, with its cell estimated from like compounds, by learned potentials and a fit to DFT's volumes"}, "ground_state": {"method": "r²SCAN", "program": "dft", "energy_above_hull_meV_per_atom": 0, "magnetic_order": "none"}, "notes_on_the_results": {"notes": ["Without the coupling, neither edge is a threefold level that lies clear of the other bands, so no split-off energy is given."]}, "run_times": {"this_property": ["r²SCAN+SOC single point with band energies (12 atoms, 48 k-points, with a search for the band edges over many further k-points): 4.0 min on 16 vCPUs (Intel Xeon)."]}}